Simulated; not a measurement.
{"formula": "BeSiN2", "space_group": "Pna2_1", "property": "the elastic constants, and the bulk, shear and Young's moduli", "method": {"name": "small strains, starting from the crystal as relaxed in r²SCAN+rVV10", "program": "our DFT code", "run_in": "r²SCAN+rVV10", "as_run": ["Our DFT code strained the relaxed crystal, in r²SCAN+rVV10."], "in_general": "The cell is strained slightly along each independent direction, its atoms are relaxed, and the elastic constants are read from the stresses, in the ground state's own method and magnetic order. The moduli are Hill's means for a dense polycrystal at 0 K. They say how a perfect crystal gives at first, and nothing of when it yields or breaks. Our DFT code, VASP or ABINIT gives the forces and stresses, and our own scripts fit the constants to them. Outside our DFT code they also relax the atoms, and they correct VASP's stress for its cutoff."}, "notes": ["Our DFT code strained the relaxed crystal, in r²SCAN+rVV10."], "structure": {"cell": {"a": 4.965, "b": 5.734, "c": 4.668}, "sites": [["Be", "4a", 0.0829, 0.1252, 0], ["Si", "4a", 0.0852, 0.625, -0.0003], ["N", "4a", 0.0845, 0.1279, 0.3792], ["N", "4a", 0.0793, 0.6223, 0.3742]], "relaxed_in": "r²SCAN+rVV10", "starting_structure": "a measured one from the Crystallography Open Database"}, "values": {"bulk_modulus_in_GPa": 238, "shear_modulus_in_GPa": 188, "Young's_modulus_in_GPa": 447}, "notes_on_the_results": {"notes": ["Elastic constants in GPa (atoms relaxed under strains of about 1%, x along a and y in the plane of a and b): C₁₁ = 530, C₁₂ = 127, C₁₃ = 80.6, C₂₂ = 493, C₂₃ = 79.4, C₃₃ = 546, C₄₄ = 167, C₅₅ = 159, C₆₆ = 196.", "A polycrystal, by Hill's mean: bulk modulus 238 GPa, shear modulus 188 GPa, Young's modulus 447 GPa, Poisson's ratio 0.19."]}, "run_times": {"this_calculation": ["Our DFT code, r²SCAN+rVV10 relaxation in a fixed cell for the elastic constants, 3 runs (16 atoms, 150 k-points): from 3 s to 4 s (both of those: 5 steps) on one H100 GPU, summing to 10 s.", "Our DFT code, r²SCAN+rVV10 relaxation in a fixed cell for the elastic constants, 2 runs (16 atoms, 150 k-points): 10 s (4 steps) and 28 s (5 steps) on 16 vCPUs.", "Our DFT code, r²SCAN+rVV10 relaxation in a fixed cell for the elastic constants (16 atoms, 150 k-points, 5 steps): 26 s on 4 vCPUs (Intel Xeon 6975P-C).", "Together these used 12 vCPU-minutes and 10 s of an H100."]}}